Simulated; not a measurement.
{"formula": "Mg3VO4", "space_group": "Cmmm", "property": "orbital make-up of the electronic states", "method": {"name": "r²SCAN+U (U = 1 eV on V), with Löwdin's projections of the states", "program": "our DFT code", "known_error": "In our tests on eleven compounds of Cr to Ni, VASP's U, which acts on other orbitals than our DFT code's, gave the d states 1 to 9 points more of the valence edge, in one made the lowest empty state another band's, and moved the d states' centre up by up to 0.4 eV and the anion's p down by up to 0.6 in the five where those were compared, while another choice of orbitals often changes a share by 10 to 60% of itself."}, "notes": ["Our DFT code projects the states on free atoms' orbitals, made orthogonal by Löwdin's method, and our own script averages over energy, so counts and shares are approximate.", "A shell's centre is the mean energy of the middle 80% of its filled states, over all its element's atoms, and its marks are the means around their 10% and 90% points. Its count includes its share of the bonds, so a formally empty shell has one too.", "What a shell has below the lowest energy that is counted, as in the 2s bands of N, O and F, is left out, so its count can be short.", "Energies are from the valence-band top, and states are counted down to −12 eV. A shell may have gaps between its marks, so its centre is a mean and needn't be a level. Weight in a distant band can pull a mark far out, and the centre too.", "The U lowers the filled states of the shell that it acts on and raises the empty ones, so these figures depend on its size.", "The shares of the highest filled and the lowest empty state are means over any states that are degenerate with them. Those within 0.3 eV can differ, since a flatter band nearby can outweigh that state.", "The remaining notes are on the crystal's structure and ground state.", "In our tests on oxides, the gap in r²SCAN with a U missed measured ones by 0.5 eV on average, and was about as often too wide as too narrow.", "r²SCAN+U can choose the wrong magnetic order, or give one to a crystal that really has none."], "caution": "Some of these results are doubtful; see the notes after them.", "structure": {"cell": {"a": 6.017, "b": 8.494, "c": 2.976}, "sites": [["Mg", "2a", 0, 0, 0], ["Mg", "4f", 0.25, 0.25, 0.5], ["V", "2b", 0.5, 0, 0], ["O", "4h", 0.2414, 0, 0.5], ["O", "4i", 0, 0.2467, 0]], "relaxed_in": "r²SCAN+U (U = 1 eV on V)", "starting_structure": "a calculated one from the Open Quantum Materials Database"}, "values": {"filled_shells": {"V 3d": {"electrons_per_atom": 3.6, "centre_eV": -1.23, "lower_mark_eV": -5.8, "upper_mark_eV": -0.1}, "O 2p": {"electrons_per_atom": 5.4, "centre_eV": -5.08, "lower_mark_eV": -6.9, "upper_mark_eV": -3.8}}, "shares_within_0.3_eV_of_the_valence_band_top_percent": {"V 3d": 86, "O 2p": 13, "the rest": 2}, "shares_within_0.3_eV_of_the_conduction_band_bottom_percent": {"O 2p": 3, "the rest": 97}, "shares_of_the_highest_filled_state_percent": {"V 3d": 84, "O 2p": 16}, "shares_of_the_lowest_empty_state_percent": {"the rest": 100}}, "ground_state": {"method": "r²SCAN+U", "program": "our DFT code", "energy_above_hull_meV_per_atom": 6, "magnetic_order": "antiferromagnetic"}, "notes_on_the_results": {"notes": ["The rest of the states lies in shells that aren't named, such as most elements' outer s, or in no orbital, as between the atoms. At the conduction-band bottom it is so large that the named shells are a poor description. Most metals' empty p shells aren't projected on, so their neighbours' counts and shares take in part of that weight.", "The remaining notes are on the crystal's structure and ground state.", "The lowest calculated mixture of competing phases rests on the fitted energy of V, with which that metal's compounds are usually off by 0.1 eV for each of its atoms, and seldom by over 0.3. Alloys and other metal-rich compounds of V are left out in r²SCAN+U, and one of them might lower the mixture."]}, "run_times": {"this_property": ["Our DFT code, r²SCAN+U single point with density of states (16 atoms, 5×5×5 k-mesh, 1,210-point k-mesh for the density of states, spin-polarised): 20 s on 16 vCPUs (AMD EPYC)."]}}